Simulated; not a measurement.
{"formula": "K3NaCr2Cl9", "space_group": "P-3m1", "property": "relaxed structure and formation energy", "method": {"name": "r²SCAN+U+rVV10 (U = 1 eV on Cr)", "program": "dft", "known_error": "On oxides and halides with a U in our tests, it missed measured formation enthalpies by 0.03 eV per atom and volumes by 2% on average. Its competing phases and elements may have used any of our builds. Put on one zero, their energies agreed within 0.13 meV per atom in nine of ten, but about one magnetic run in fifty ended in another state."}, "notes": ["A learned potential took the relaxation's first steps, and DFT finished it. No distortion of lower symmetry was looked for, except any that an order of spins or orbitals brings, so the crystal may be unstable against one.", "The hull is built from a list of measured and predicted phases of these elements, in the same method. Most of those were relaxed by a learned potential and then loosely by DFT, which in a few left the potential's cell as it was.", "The energies of the metals with a U, and of O₂, F₂ and Cl₂, each have a shift that is fitted to measured formation enthalpies.", "A label such as K1 counts that element's sites, in the structure's order.", "The formation energy is relative to bcc K, bcc Na, Cr's fitted energy and Cl₂'s fitted energy.", "Our list of phases has no other structure of this formula, so none was compared.", "In our tests on five chlorides and bromides, the gap in r²SCAN with a U was up to 1.5 eV too narrow.", "r²SCAN+U+rVV10 can choose the wrong magnetic order, or give one to a crystal that really has none."], "caution": "Some of these results are doubtful; see the notes after them.", "structure": {"cell": {"a": 6.996, "c": 8.653}, "sites": [["K", "1a", 0, 0, 0], ["K", "2d", "1/3", "2/3", 0.3456], ["Na", "1b", 0, 0, 0.5], ["Cr", "2d", "1/3", "2/3", 0.8368], ["Cl", "3e", 0.5, 0, 0], ["Cl", "6i", 0.173, 0.827, 0.6823]], "relaxed_in": "r²SCAN+U+rVV10 (U = 1 eV on Cr)", "before_relaxation": {"source": "a calculated one from the Alexandria database", "space_group": "P-3m1", "cell": {"a": 7.101, "c": 8.813}, "sites": [["K", "1a", 0, 0, 0], ["K", "2d", "1/3", "2/3", 0.3391], ["Na", "1b", 0, 0, 0.5], ["Cr", "2d", "1/3", "2/3", 0.8377], ["Cl", "3e", 0.5, 0, 0], ["Cl", "6i", 0.1747, 0.8253, 0.6862]]}}, "values": {"formation_energy_eV_per_atom": -1.819, "energy_above_hull_meV_per_atom": 39, "band_gap_eV": 0.28, "gap_is_direct": true, "least_direct_gap_eV": 0.28, "density_g_per_cm3": 2.55, "volume_Å3_per_atom": 24.45, "magnetic_order": "ferromagnetic", "kind_of_order_is_decided_in_this_method": false, "net_moment_μB_per_formula_unit": 7.0, "dimensions_of_bonding": 3, "is_polar": false, "nearest_neighbours_Å": {"Cr–Cl": 2.36, "Na–Cl": 2.62, "K–Cl": 3.46}, "neighbours": {"K1": "12 Cl (6 at 3.46 and 6 at 3.50 Å) [KCl₁₂ cuboctahedron]", "K2": "12 Cl (3 at 3.50, 6 at 3.51 and 3 at 3.61 Å) [KCl₁₂ cuboctahedron]", "Na": "6 Cl at 2.62 Å [NaCl₆ octahedron]", "Cr": "6 Cl (3 at 2.36 and 3 at 2.46 Å) [CrCl₆ octahedron]", "Cl1": "2 Cr at 2.46 Å (180° apart) and 4 K (2 at 3.50 and 2 at 3.61 Å)", "Cl2": "1 Cr at 2.36 Å, 1 Na at 2.62 Å and 4 K (1 at 3.46, 1 at 3.50 and 2 at 3.51 Å)"}, "lowest_mixture_of_other_formulas": [{"formula": "KCrCl3", "space_group": "P2_1/c", "share_of_atoms": 0.333, "formation_energy_eV_per_atom": -1.746, "structure_is_from": "our own calculations"}, {"formula": "K3Cr2Cl9", "space_group": "P6_3/mmc", "share_of_atoms": 0.311, "formation_energy_eV_per_atom": -1.809, "structure_is_by_analogy": true}, {"formula": "K3CrCl6", "space_group": "P2_1/c", "share_of_atoms": 0.222, "formation_energy_eV_per_atom": -1.957, "structure_is_by_analogy": true}, {"formula": "NaCl", "space_group": "Fm-3m", "share_of_atoms": 0.133, "formation_energy_eV_per_atom": -2.091, "structure_is_from": "the Materials Project"}], "energy_above_that_mixture_meV_per_atom": 39}, "notes_on_the_results": {"notes": ["Through its 6 Cl, Na shares corners with 6 Cr. Through its 6 Cl, Cr shares corners with 3 Na and 3 Cr (Cr–Cl–Cr 180°). That count leaves out K.", "The magnetic order is undecided, since the lowest states are too close to rank with confidence.", "In its magnetic order, a distortion strains the crystal by up to 1.1% and shifts atoms by up to 0.04 Å, which is averaged out in the structure that is given. Before that averaging, Cr has 6 Cl at 2.33 to 2.49 Å.", "Occupations of the d shells' natural orbitals, out of 1 for each spin, with U = 1 eV on Cr: Cr, majority 0.99 × 3, 0.67, 0.32 and minority 0.20, 0.16, 0.07, 0.06 × 2.", "The electrons with a U may settle in several states, and this is the lowest that a search found in this cell.", "The band gap is direct, at L. Both edges of the gap belong to the majority spin."]}, "run_times": {"relaxation_and_ground_state": ["The learned potential PET-OMat, first guess at the structure, which DFT may not use (15 atoms): 8 s on 4 vCPUs (Intel Xeon).", "r²SCAN+U+rVV10 single point (15 atoms, 36 k-points, spin-polarised): 79 s on 4 vCPUs (Intel Xeon).", "r²SCAN+U+rVV10 search for the lowest filling of the orbitals, 3 runs (15 atoms, 9 k-points, spin-polarised, light settings): 22 s to 6.6 min each on 4 vCPUs (Intel Xeon), summing to 7.5 min.", "r²SCAN+U+rVV10 single point, 7 runs (15 atoms, spin-polarised): from 13 s (18 k-points, light settings) to 61 s (36 k-points) on 4 vCPUs (Intel Xeon), summing to 5.0 min.", "r²SCAN+U+rVV10 single point, 21 runs (spin-polarised): from 5 s (15 atoms, 36 k-points) to 2.4 min (30 atoms, 135 k-points) on 16 vCPUs, summing to 9.8 min.", "r²SCAN+U+rVV10 relaxation, 7 runs (spin-polarised): from 31 s (15 atoms, 64 k-points, 4 steps) to 2.5 min (30 atoms, 60 k-points, 7 steps) on 16 vCPUs (Intel Xeon), summing to 8.5 min.", "r²SCAN+U+rVV10 single point with band energies, 2 runs (15 atoms, 120 k-points, spin-polarised): 41 s (bands at 18 k-points) and 59 s (bands at 116 k-points) on 16 vCPUs (Intel Xeon).", "Together these used 6.3 vCPU-hours."]}}